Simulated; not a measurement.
{"formula": "MgCdTeSe", "space_group": "R3m", "property": "Seebeck coefficient against doping and temperature", "of": {"carriers": "holes"}, "method": {"name": "Boltzmann equation at a constant relaxation time, on HSE06's bands with spin–orbit coupling, as our own script fitted them to its levels and r²SCAN's", "program": "The DFT code and BoltzTraP2 26.3.1", "known_error": "In our only tests with gaps over 1 eV in r²SCAN, on three oxides and TiCoSb, whose gaps reach 2.2 eV, it fell short of all 14 measured coefficients, typically by a third."}, "notes": ["BoltzTraP2 interpolated the bands from 120 k-points that symmetry leaves distinct, and misses further points near the edges by about 1 meV.", "Each mass is that of one parabolic band with as many holes and the same conductivity or Seebeck coefficient.", "While one sign of carrier conducts, the coefficient depends on how the relaxation time changes with energy, and not on its length. The second set of values has scattering in proportion to the density of states, which in doped crystals missed measurements by more, nearly always falling short, and sometimes had the wrong sign.", "The highest power factor is sought among the dopings of 10¹⁷ to 10²¹ per cm³ that give the coefficient the carriers' own sign, and leave the Fermi level within 0.5 eV of the gap.", "Doping only moves the Fermi level in the static crystal's bands, which is crude at 10²¹ per cm³. Phonon drag and polarons are left out, and whether the crystal can be so doped or so heated isn't calculated.", "The remaining notes are on the crystal's structure and ground state.", "The gap in r²SCAN+rVV10 is typically 20 to 30% too narrow, by our tests.", "With spin–orbit coupling a gap in r²SCAN+rVV10 is usually too narrow, so it needn't be nearer the real one than the gap without."], "caution": "Some of these results are doubtful; see the notes after them.", "values": {"net_doping_per_cm3": [1e+18, 1e+19, 1e+20, 1e+21], "seebeck_coefficient_microvolt_per_K": {"300 K": [431, 241, 87, 20], "600 K": [524, 327, 144, 41], "900 K": [574, 377, 187, 64]}, "seebeck_coefficient_with_scattering_by_density_of_states_microvolt_per_K": {"300 K": [358, 174, 55, 1], "600 K": [463, 269, 101, 5], "900 K": [519, 322, 138, 13]}, "seebeck_coefficient_by_axis_microvolt_per_K": {"a": {"300 K": [432, 242, 87, 19], "600 K": [524, 328, 144, 40], "900 K": [574, 377, 187, 63]}, "c": {"300 K": [390, 196, 34, 80], "600 K": [475, 279, 111, 119], "900 K": [562, 368, 205, 147]}}, "conductivity_over_relaxation_time_1e18_per_ohm_m_s": {"300 K": [0.078, 0.76, 6.3, 29], "600 K": [0.064, 0.63, 5.5, 29], "900 K": [0.054, 0.53, 4.8, 29]}, "conductivity_over_relaxation_time_by_axis_1e18_per_ohm_m_s": {"a": {"300 K": [0.12, 1.1, 9.3, 42], "600 K": [0.094, 0.93, 8.2, 42], "900 K": [0.08, 0.79, 7.2, 42]}, "c": {"300 K": [0.0043, 0.039, 0.17, 1.4], "600 K": [0.0023, 0.022, 0.14, 1.6], "900 K": [0.0017, 0.016, 0.13, 1.8]}}, "undoped_seebeck_coefficient_microvolt_per_K": {"900 K": -398}, "undoped_seebeck_coefficient_with_scattering_by_density_of_states_microvolt_per_K": {"900 K": -824}, "undoped_seebeck_coefficient_by_axis_microvolt_per_K": {"a": {"900 K": -205}, "c": {"900 K": -950}}, "undoped_conductivity_over_relaxation_time_1e18_per_ohm_m_s": {"900 K": 0.00029}, "undoped_conductivity_over_relaxation_time_by_axis_1e18_per_ohm_m_s": {"a": {"900 K": 0.00032}, "c": {"900 K": 0.00022}}, "undoped_carriers_of_each_sign_per_cm3": {"900 K": 1400000000000000.0}, "fermi_level_below_the_valence_band_top_eV": {"300 K": [-0.06, 0.0, 0.1, 0.43], "600 K": [-0.19, -0.07, 0.08, 0.43], "900 K": [-0.34, -0.16, 0.04, 0.41]}, "conductivity_mass_in_electron_masses": {"300 K": [0.36, 0.37, 0.45, 0.98], "600 K": [0.44, 0.45, 0.51, 0.98], "900 K": [0.53, 0.53, 0.58, 0.98]}, "seebeck_mass_in_electron_masses": {"300 K": [0.62, 0.63, 0.66, 0.67], "600 K": [0.63, 0.63, 0.62, 0.69], "900 K": [0.62, 0.62, 0.61, 0.73]}, "highest_power_factor_over_relaxation_time_1e10_W_per_m_K2_s": {"300 K": 5.7, "600 K": 12, "900 K": 17}, "doping_at_that_power_factor_per_cm3": {"300 K": 4e+19, "600 K": 7e+19, "900 K": 1e+20}, "seebeck_coefficient_at_that_power_factor_microvolt_per_K": {"300 K": 140, "600 K": 167, "900 K": 169}, "gap_of_these_bands_eV": 1.53}, "structure": {"cell": {"a": 4.409, "c": 21.656}, "sites": [["Mg", "3a", 0, 0, 0], ["Cd", "3a", 0, 0, 0.4864], ["Te", "3a", 0, 0, 0.8709], ["Se", "3a", 0, 0, 0.364]], "relaxed_in": "r²SCAN+rVV10", "starting_structure": "a calculated one from the Alexandria database"}, "ground_state": {"method": "r²SCAN+rVV10", "program": "dft", "energy_above_hull_meV_per_atom": 72, "magnetic_order": "none"}, "notes_on_the_results": {"notes": ["The bands are r²SCAN's, corrected by a fit to HSE06's own levels at 55 k-points. Near the edges the fit misses a point that is left out of it by about 1 meV, on average.", "The bands have a gap of 1.53 eV, against a gap of 1.30 eV in r²SCAN with spin–orbit coupling.", "Within 0.3 eV of their top, the valence bands have maxima at Γ (one valley).", "The undoped values hang on the gap, and the coefficient above all on the assumption that electrons and holes have the same relaxation time. At 900 K they hold only for a perfect crystal, since a real one's defects can outnumber so few carriers. At 900 K the coefficient can be tens of μV/K off, since the sums count no state over 18 kT from the Fermi level. At 300 and 600 K the gap is too wide for the sums to give them.", "The values without an axis are for grains of all orientations side by side. It can conduct under 5% as well along c as it does at best, so the coefficient there is of little use."]}, "run_times": {"this_property": ["r²SCAN single point, 2 runs (4 atoms): 7 s (108 k-points) and 10 s (338 k-points) on 4 vCPUs (AMD EPYC).", "r²SCAN single point with band energies, 2 runs (4 atoms, 108 k-points): 6 s (bands at 3 k-points) and 11 s (bands at 68 k-points) on 4 vCPUs (AMD EPYC).", "r²SCAN+SOC single point with band energies, 5 runs (4 atoms, 108 k-points): from 13 s (bands at 3 k-points) to 28 s (bands at 49 k-points) on 4 vCPUs (AMD EPYC), summing to 1.8 min.", "Gaussian-process model of a hybrid's correction to the bands, 3 runs: 1 to 2 s each on 4 vCPUs (AMD EPYC), summing to 4 s.", "HSE06+SOC single point with band energies, 2 runs (4 atoms, 49 k-points, light settings): 75 s (bands at 27 k-points) and 75 s (bands at 20 k-points) on 16 vCPUs.", "BoltzTraP2, band interpolation and Boltzmann transport (4 atoms, 8 bands, 120 irreducible k-points): 11 s on 4 vCPUs (AMD EPYC).", "BoltzTraP2, band interpolation and search for valleys (4 atoms, 8 bands, 120 irreducible k-points): 8 s on 4 vCPUs (AMD EPYC).", "Together these used 51 vCPU-minutes."]}}